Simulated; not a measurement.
{"formula": "InGaN2", "space_group": "I-42d", "property": "point defect", "of": {"defect": "interstitial N"}, "method": {"name": "r²SCAN supercell at one k-point, searched from several starting structures in PBEsol, relaxed in VASP, given its energies by single points in our DFT code, corrected for its size, and set against HSE06's band edges", "program": "VASP 6.6.1 for the supercells' structures, with our DFT code for their energies, our DFT code for the band edges and the permittivity, and pydefect 0.10.1 for the correction", "known_error": "This sort of defect wasn't checked systematically, but donors' levels deeper than 0.1 eV were 0.4 eV from measured ones on average, and anion vacancies' 0.6 eV; formation energies were 0.5 eV off for Schottky and Frenkel pairs, nearly all in halides, and a like calculation of neutral oxygen vacancies was 0.8 eV off. All those tests but the oxygen vacancies' had VASP's energies for the supercells, and not our DFT code's. The cells weren't relaxed again in our DFT code, which would usually change the energies only slightly. A capture's relaxation and emission peak are more sensitive to that."}, "notes": ["Charges from +3 to −3 were calculated, in a supercell of 64 atoms whose images lie 9.5 Å apart. There, at one mean-value k-point, away from Γ, VASP relaxed 26 defect structures with PBEsol, and then, with r²SCAN, the best at each charge that the defect held. A relaxation stops, often at its first step in the second functional, once it is predicted to gain under 4 meV more in the first or 8 meV in the second, and that gain is counted. One that runs out of steps may have up to 50 meV left. The size correction (after Kumagai and Oba) uses a static permittivity of 12.0 to 12.3 by axis."], "caution": "Some of these results are doubtful; see the notes after them.", "structure": {"cell": {"a": 4.771, "c": 9.364}, "sites": [["In", "4a", 0, 0, 0], ["Ga", "4b", 0, 0, 0.5], ["N", "8d", 0.2863, 0.25, 0.125]], "relaxed_in": "r²SCAN", "starting_structure": "a calculated one from the Alexandria database"}, "values": {"host_band_gap_eV": 1.5, "stable_charges": [3, 2, 1, 0], "further_charges_may_be_stable": true, "transition_levels": [{"charges": "+3/+2", "above_valence_band_eV": 0.16, "below_conduction_band_eV": 1.34}, {"charges": "+2/+1", "above_valence_band_eV": 0.62, "below_conduction_band_eV": 0.88}, {"charges": "+1/0", "above_valence_band_eV": null, "below_conduction_band_eV": null}], "formation_energy_with_fermi_level_at_valence_band_top_eV": {"+3": 1.62, "+2": 1.78, "+1": 2.4, "0": null}, "formation_energy_with_fermi_level_in_mid_gap_eV": 3.15, "growth_for_these_energies": {"chemical_potentials_from_elements_at_0_K_eV": {"N": -0.2}, "in_equilibrium_with": ["the phases into which the crystal would decompose, in its place", "elemental In", "solid InN from the Materials Project"]}, "unpaired_electrons": {"+3": 0, "+2": 1, "+1": 2}, "capture_of_a_carrier": {"charge_before": 2, "captures": "electron", "zero_phonon_line_eV": 0.88, "relaxation_energy_eV": 0.58, "mean_phonon_energy_meV": null, "huang_rhys_factor": null, "classical_barrier_to_nonradiative_capture_eV": null, "emission_peak_if_radiative_eV": null, "emission_width_at_300_K_eV": null}}, "ground_state": {"method": "r²SCAN", "program": "our DFT code", "energy_above_hull_meV_per_atom": 33, "magnetic_order": "none"}, "notes_on_the_results": {"notes": ["Aligned by the mean electrostatic potential, HSE06's valence-band top lies 0.52 eV below r²SCAN's, and its conduction-band bottom 0.20 eV above r²SCAN's, whose gap is 0.78 eV with the supercell's settings. Unless it is said below, a deep level stays put while those edges move, so its depth changes by that edge's shift.", "The formation energies and levels are from single points in our DFT code with r²SCAN, at the same k-point, on the structures that VASP relaxed: the perfect cell's and the defect's at charges of +3, +2, +1, 0, −1, −2 and −3. The elements' energies are our DFT code's too, as the chemical potentials are. The structures, the spins, the orbitals that decide which states count, the band masses and the relaxation that follows a capture are VASP's. So are r²SCAN's own gap and band edges above.", "The level (+1/0) isn't given: a further electron may well be held like the one before it, but this method can't show how deeply. It isn't known whether the defect can turn negative.", "At a charge of +1, with two unpaired electrons and 75% of the atoms' spin on two N, it has 1 N at 1.29 Å. At a charge of +2, with one unpaired electron and 75% of the atoms' spin on two N, it has 1 N at 1.21 Å. At a charge of +3, it has 1 N at 1.14 Å.", "By these energies the crystal can't form from N₂ at 1000 K and 1 bar (−1.03 eV for N), so, of the growths that its competing phases allow, the one that needs the least of that gas is taken, whether or not it is the best. These energies put the crystal 33 meV per atom above its competing phases of other formulas, so it is taken as level with them, which narrows the chemical potentials' range or fixes them. From its element at 0 K, whatever else that would form, it costs 0.20 eV less.", "At a charge of +2 the defect can capture an electron from the conduction-band bottom, which frees 0.88 eV. The atoms then move, and give 0.58 eV to phonons, so the emission peaks at 0.29 eV. Of that relaxation, 0.10 eV is the correction for the cell's size, mostly for the ions' polarisation beyond it. The motion and its forces are only those within the cell. By the forces that set off that motion, the phonons' mean energy is 123 meV, and so the Huang–Rhys factor is 4.8. That makes the band 0.63 eV wide at half its height in the cold, and 0.64 eV at 300 K. The two states' parabolas cross 0.04 eV up, which is the classical barrier to capture without light. Any error in HSE06's gap passes into these energies. The atoms' path between the two charges isn't known, so the phonons' energy, the Huang–Rhys factor and the barrier can't be trusted. By these energies so much of what the capture frees goes to phonons that it would hardly give light, so its peak and width are only for information. In our tests in GaN, this method's emission peaks were 0.15 to 0.9 eV too low.", "That near the valence-band top, and at so high a charge, (+3/+2) may not lie in the gap at all, given the error of the correction for the cell's size. The search stops at a charge of +3, though the defect has more electrons to lose. So a level may be missing, and the formation energy too high where the Fermi level is low.", "These further numbers aren't settled. By r²SCAN's own states, at +3, +2, +1, 0, −1, −2 and −3, (+1/0) lies 0.45 eV inside the conduction band.", "These numbers aren't settled, and are only for information. With the Fermi level at the valence-band top, the formation energy came out at 3.89 eV or less at a charge of 0. A bound isn't a run's energy, but that of the next charge with a weakly bound carrier added.", "With the Fermi level at the valence-band top, the formation energy is 6.83 eV at a charge of −1, 10.94 eV at −2 and 13.88 eV at −3. By these runs those charges are never stable, and in a larger cell the defect may not keep them.", "The size correction reaches 1.7 eV, so the energy at a charge of +3 is less sure. The level (+3/+2) lies inside r²SCAN's own valence band, and would leave the gap if it moved with that edge to HSE06's. Each charge's spin was chosen at a k-point that splits degenerate levels, and in PBEsol unless another came close there, so a higher one may be the true one. Only its likeliest places were calculated, so a lower one may have been missed. Only the nearest neighbours are listed, so longer bonds may be left out.", "The remaining notes are on the crystal's structure and ground state.", "At its size, the gap in r²SCAN is typically 20 to 40% too narrow, by our tests, and can be under half the real one."]}, "run_times": {"this_property": ["Our DFT code, r²SCAN single point, 9 runs: from 7 s (8 atoms, 5×5×5 k-mesh) to 67 s (65 atoms, 1 k-point, spin-polarised, charged cell) on 4 vCPUs, summing to 5.2 min.", "Our DFT code, HSE06 single point (8 atoms, 147 k-points): 8.5 min on 16 vCPUs (AMD EPYC).", "Our DFT code, r²SCAN single point with band energies (8 atoms, 6×6×6 k-mesh, bands at 4 k-points): 8 s on 4 vCPUs (AMD EPYC).", "Our DFT code, r²SCAN DFPT Γ-point phonons, permittivity and Born charges with their ground state (8 atoms, 400 k-points, further k-points of its own for the field's response): 30 s on 16 vCPUs (AMD EPYC).", "pydefect, finite-size charge corrections, 32 runs: 2 to 4 s each on 4 vCPUs, summing to 84 s.", "Its runs, timed or not, include those on the perfect crystal, and any on an element, but not those behind its hull of competing phases."]}}